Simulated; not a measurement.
{"formula": "MgGaF5", "space_group": "C222_1", "property": "point defect", "of": {"defect": "interstitial Mg"}, "method": {"name": "DD-RSH-CAM supercell at one k-point, with the atoms held where r²SCAN left them after a search in PBEsol, and corrected for its size", "program": "VASP 6.6.1, with our DFT code for the band gap and the permittivities, and pydefect 0.10.1 for the correction"}, "notes": ["Charges from +2 to 0 were calculated, in a supercell of 84 atoms whose images lie 10.0 Å apart. There, at one mean-value k-point, away from Γ, VASP relaxed six defect structures with PBEsol, and then, with r²SCAN, the best at each charge that the defect held. A relaxation stops, often at its first step in the second functional, once it is predicted to gain under 4 meV more in the first or 8 meV in the second, and that gain is counted. One that runs out of steps may have up to 50 meV left. The size correction (after Kumagai and Oba) uses a static permittivity of 5.5 to 6.5 by axis.", "Only its likeliest places were calculated, so a lower one may have been missed. Only the nearest neighbours are listed, so longer bonds may be left out.", "In our tests on seven alkali halides, DD-RSH-CAM's gap was within 0.45 eV of the measured one in five, and 0.8 and 1.3 eV too wide in the two fluorides. So this gap may be too wide, and levels may lie nearer one edge or both than is given.", "The remaining notes are on the crystal's structure and ground state.", "The gap of a halide in r²SCAN is typically 25 to 35% too narrow, by our tests."], "caution": "Some of these results are doubtful; see the notes after them.", "values": {"host_band_gap_eV": 12.85, "stable_charges": [2, 1, 0], "further_charges_may_be_stable": true, "transition_levels": [{"charges": "+2/+1", "above_valence_band_eV": 10.27, "below_conduction_band_eV": 2.58}, {"charges": "+1/0", "above_valence_band_eV": null, "below_conduction_band_eV": null}]}, "structure": {"cell": {"a": 4.744, "b": 14.141, "c": 4.575}, "sites": [["Mg", "4b", 0, 0.1887, 0.25], ["Ga", "4b", 0, 0.4083, 0.25], ["F", "4a", 0.6626, 0, 0], ["F", "8c", 0.1716, 0.3026, 0.0338], ["F", "8c", 0.1953, 0.1018, 0.9973]], "relaxed_in": "r²SCAN", "starting_structure": "a calculated one, made by putting other elements into a structure from the Materials Project or the Crystallography Open Database and relaxing it with the learned potential PET-OMat"}, "ground_state": {"method": "r²SCAN", "program": "our DFT code", "energy_above_hull_meV_per_atom": 17, "magnetic_order": "none"}, "notes_on_the_results": {"notes": ["VASP then ran DD-RSH-CAM on three of the defect's structures and on the perfect cell, with the atoms held. Those are the states that were stable in r²SCAN or might become so, and the hybrid hasn't tested any other charge. The valence-band top is the perfect cell's highest level, moved by r²SCAN's step from its k-point to the true top, and the gap of 12.8 eV is DD-RSH-CAM's by our DFT code. DD-RSH-CAM's share of exact exchange falls from 100% at short range to 47% at long range, which is the inverse of the crystal's electronic permittivity, and is half way between at 0.3 Å.", "As the Fermi level rises through the gap, the defect's charge goes from +2 to +1, then 0. (+2/+1) lies 10.27 eV above the valence-band top and 2.58 eV below the conduction-band bottom. (+1/0) isn't settled: at a charge of 0, a further electron may well be held like the one before it, but this method can't show by how much. It isn't known whether the defect can turn negative.", "Counting from the valence-band top, the study from r²SCAN's energies, in HSE06's gap of 8.3 eV, has (+2/+1) at 5.62 eV; (+1/0) not settled. That puts (+2/+1) 2.72 eV below HSE06's conduction-band bottom. That study's energy at a charge of +1 isn't plain r²SCAN's, whose self-interaction tends to spread a carrier. The trapped electron's energy is taken from its orbital, as calculated in the same structure without that carrier.", "At a charge of +2, it has 6 F at 1.95 Å. At a charge of +1, with one unpaired electron and 63% of the atoms' spin on one Ga, it has 6 F at 1.89 to 2.01 Å.", "At a charge of +1, DD-RSH-CAM leaves a force of 1.0 eV/Å, net of any in the perfect cell, on an atom, so that state might gain up to some tenths of an eV by relaxing. With self-interaction taken out, the study in r²SCAN traps an electron 2.72 eV from the conduction-band bottom, at a charge of +1. Methods can differ by half an eV or more on such a carrier, even on one structure."], "on_the_method": {"known_error": "This sort of defect wasn't checked systematically, but donors' levels deeper than 0.1 eV were 0.4 eV from measured ones on average, and anion vacancies' 0.2 eV."}}, "run_times": {"this_property": ["Our DFT code, r²SCAN DFPT permittivity and Born charges with their ground state (14 atoms, 75 k-points, further k-points of its own for the field's response): 9 s on 16 vCPUs (AMD EPYC).", "Our DFT code, RPA@r²SCAN dielectric matrix at one q-point with its ground state (14 atoms, 6 k-points, 640 empty bands, 150 eV screening cutoff): 28 s on 16 vCPUs (Intel Xeon).", "Our DFT code, DD-RSH-CAM single point (14 atoms, 36 k-points): 58 s on 16 vCPUs (Intel Xeon).", "Our DFT code, r²SCAN single point (14 atoms, 75 k-points): 11 s on 4 vCPUs (Intel Xeon).", "Our DFT code, HSE06 single point (14 atoms, 36 k-points): 16 s on 16 vCPUs (AMD EPYC).", "Our DFT code, r²SCAN single point with band energies (14 atoms, 144 k-points, bands at 4 k-points): 12 s on 4 vCPUs (AMD EPYC).", "Our DFT code, r²SCAN DFPT Γ-point phonons, permittivity and Born charges with their ground state (14 atoms, 75 k-points, further k-points of its own for the field's response): 27 s on 16 vCPUs (AMD EPYC).", "pydefect, finite-size charge corrections, 14 runs: 2 to 4 s each on 4 vCPUs (AMD EPYC), summing to 40 s.", "Its runs, timed or not, include those on the perfect crystal, and the semilocal search for the defect's structures."]}}